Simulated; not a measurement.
{"material": "amorphous SiO₂/largely crystalline HfO₂ with an oxide layer of 50% Cs and 50% Te", "family": "dipole layers between amorphous silica and largely crystalline hafnia", "design": {"dopant": "Te", "codopant": "Cs", "share": 50}, "added_cations_1e14_per_cm2": {"Cs": 3.63, "Te": 3.63}, "method": "Learned potentials made this structure. NEP89 quenched the two films, and PET-MAD relaxed them, and then, with every mass set to 25 u, melted the middle of the stack at 5000 K, held it at 3200 K for 4.5 ps, cooled it to 1400 K in 9 ps and then to 100 K, and relaxed it. r²SCAN at 500 eV (PAW, Γ point, dipole correction) then relaxed it for up to 12 steps, towards 0.12 eV/Å. Atoms tagged 0 stayed where the potentials put them, and those tagged 2 moved as one body. The undoped stacks' and crystalline oxides' values were calculated beforehand in the DFT code, with the same PAW files. A threshold shift is the vacuum step of a blank, which is the same stack with a layer of HfO₂, less this stack's.", "check_against_measurements": "This method missed its check: for six elements, differences between mean shifts were 0.32 V off, where 0.25 was allowed and predicting no change gives 0.44. That supports a large change's direction, and not its size. The other quantities are unchecked. No measured shift was compared for Cs. No measured shift was compared for Te.", "limits": "There is no silicon channel, gate metal or fixed charge, and the layer was put at the interface by hand. The potentials have no explicit long-range electrostatics. PET-MAD's energies favour large dipoles more than r²SCAN's do, so it probably exaggerates differences between layers. The slab's free faces can set its gap. The melt's height is fixed by an assumed volume for each oxide, which the added thickness mostly repeats.", "note": "This is one small glass. Its step scatters from glass to glass by 0.6 to 1.2 V, depending on the layer, so only the mean of many is a prediction. A state's shares are as the DFT code divides it among the atoms, and another division would give other shares.", "zero_of_the_shifts": "The blank only adds HfO₂ to HfO₂, which should shift nothing, yet its vacuum step lies 0.26 ± 0.05 V from that of the stack with no layer, for an unknown cause. So the zero of these shifts is unsure by about that much, and those from the blank were mostly more negative than the measured ones.", "threshold_shift_of_all_cells_V": {"mean": -1.445, "standard_error": 0.093, "cells": 127, "mean_from_the_stack_with_no_layer": -1.183}, "r2SCAN": {"vacuum_step_hafnia_less_silica_eV": 0.432, "slab_gap_eV": 3.261, "highest_filled_state_shares": {"O": 0.71, "Si": 0.0, "Hf": 0.01, "Te": 0.27, "Cs": 0.01}, "lowest_empty_state_shares": {"O": 0.68, "Si": 0.27, "Hf": 0.0, "Te": 0.03, "Cs": 0.02}, "threshold_shift_V": -1.957, "largest_force_left_eV_per_angstrom": 1.314, "dopants": {"Cs": {"effective_coordination_number": 6.47, "oxygen_bond_angstrom": 3.047, "share_of_its_oxygens_on_Si": 0.36, "share_of_its_oxygens_on_Hf": 0.45}, "Te": {"effective_coordination_number": 3.07, "oxygen_bond_angstrom": 1.884, "share_of_its_oxygens_on_Si": 0.0, "share_of_its_oxygens_on_Hf": 0.58}}, "Si_O_Si_bridges": 48, "oxygens_on_one_Si": 0, "O_O_bonds": 0}, "structure_from_the_learned_potentials": {"cell_angstrom": [10.5, 10.5, 30.0], "elements": "O Si Si O O O Si O O O O Si O Si Si O Si Si O O O Si Si O O O O O O O O O Si O O O Si Si O O O Si O O O O Si O Si O Si O O O O Si O O Si Si O O Si Si O O Si O Si O O O Hf O O Hf O O Hf O O O Hf Hf Hf O O Hf O O Hf O O Hf O O O Hf O O O O O O Hf Hf O O O O O O O O O O O Hf Hf O O O O O O Hf Hf O O Hf O O Hf Hf Hf O O O O Hf O Hf Hf Hf O O Te Cs O O O Cs Te O Te Te Cs O Cs O O O", "tags": "110111100111101011111011101101111001010000000011000001100111110010010000122122112221122122111222111111122111211212221221112122122211222221111221111111111111111111", "positions_angstrom": [[1.602, 2.605, 9.518], [1.831, 8.15, 9.203], [0.545, 3.571, 8.681], [0.587, 2.451, 12.0], [10.303, 4.386, 9.888], [8.423, 9.674, 10.343], [4.852, 2.49, 11.401], [4.433, 6.752, 5.094], [5.133, 9.379, 5.59], [4.183, 9.38, 12.293], [4.857, 5.493, 9.354], [9.56, 5.6, 10.653], [5.949, 6.959, 15.018], [8.955, 9.348, 6.731], [5.558, 10.168, 11.88], [5.259, 4.156, 5.15], [0.309, 7.917, 11.655], [8.481, 9.656, 11.96], [1.68, 8.552, 12.306], [5.057, 2.051, 9.841], [6.934, 5.119, 17.056], [8.358, 6.497, 7.984], [2.745, 9.54, 11.518], [5.857, 3.714, 11.853], [3.278, 2.911, 11.599], [4.256, 7.725, 7.532], [8.921, 6.558, 9.51], [0.175, 6.3, 11.631], [6.817, 6.023, 7.908], [5.677, 10.101, 10.273], [9.441, 8.417, 12.372], [9.276, 0.46, 12.523], [5.88, 0.788, 9.181], [9.848, 2.943, 7.707], [9.446, 10.3, 7.945], [5.297, 1.219, 12.32], [4.066, 5.213, 5.528], [1.909, 2.146, 11.057], [5.896, 3.523, 7.56], [5.955, 1.586, 5.635], [10.474, 4.151, 5.418], [6.244, 3.152, 6.015], [1.408, 8.662, 7.768], [2.59, 8.597, 5.527], [10.284, 9.016, 5.805], [8.441, 7.936, 7.305], [7.388, 3.916, 11.272], [9.832, 1.316, 10.103], [6.064, 0.06, 6.249], [7.864, 3.404, 5.828], [1.165, 8.214, 6.235], [2.559, 4.74, 5.081], [1.379, 4.453, 7.584], [7.438, 1.193, 9.041], [2.241, 0.575, 11.38], [1.242, 4.994, 6.032], [0.971, 6.608, 6.064], [2.491, 6.651, 9.132], [9.629, 1.785, 11.659], [8.804, 0.363, 9.295], [6.94, 9.587, 12.524], [7.155, 4.083, 9.685], [9.262, 3.897, 6.492], [3.867, 6.323, 8.321], [2.94, 9.032, 9.994], [5.434, 0.229, 7.748], [4.122, 8.143, 5.933], [0.472, 8.298, 10.085], [6.134, 4.733, 8.622], [9.126, 5.378, 7.134], [7.634, 10.082, 6.091], [3.843, 5.244, 7.127], [3.669, 2.354, 19.433], [5.534, 7.705, 23.103], [5.532, 10.428, 22.909], [0.27, 2.39, 19.531], [9.033, 7.704, 23.101], [7.285, 5.218, 24.864], [0.106, 7.465, 19.468], [5.684, 6.321, 19.364], [9.036, 10.428, 22.91], [0.282, 2.778, 24.914], [9.033, 3.926, 24.491], [8.994, 4.911, 20.789], [7.335, 2.282, 19.471], [3.782, 5.219, 24.864], [9.031, 2.454, 23.101], [3.958, 7.398, 19.338], [3.782, 8.027, 24.916], [7.283, 2.777, 24.919], [9.039, 10.174, 20.779], [0.489, 9.061, 20.685], [3.226, 8.454, 17.708], [9.034, 9.175, 24.493], [0.284, 8.027, 24.916], [0.284, 10.469, 24.867], [0.472, 7.767, 17.446], [2.023, 4.994, 20.758], [3.585, 9.026, 20.63], [5.505, 1.131, 19.308], [7.265, 9.063, 21.043], [5.58, 8.809, 19.21], [9.006, 8.801, 19.256], [0.282, 5.219, 24.864], [2.034, 3.925, 24.491], [7.296, 7.647, 19.538], [3.837, 6.316, 21.223], [3.784, 1.061, 21.258], [7.283, 10.468, 24.866], [1.962, 3.59, 19.262], [1.777, 9.35, 15.46], [9.035, 5.178, 22.907], [3.838, 3.803, 20.887], [2.034, 10.427, 22.909], [5.534, 5.179, 22.908], [5.534, 2.454, 23.104], [7.278, 1.053, 21.224], [5.534, 3.925, 24.491], [7.283, 6.59, 23.39], [5.57, 3.703, 18.928], [9.027, 3.54, 19.247], [8.982, 6.258, 19.262], [2.034, 2.453, 23.101], [0.284, 1.084, 21.259], [3.783, 2.778, 24.917], [3.783, 1.338, 23.392], [5.555, 4.948, 20.802], [7.284, 8.026, 24.918], [2.032, 5.178, 22.908], [2.033, 9.174, 24.492], [0.264, 3.838, 21.043], [3.846, 5.658, 17.701], [0.282, 6.589, 23.39], [5.534, 9.175, 24.493], [0.282, 1.339, 23.391], [2.033, 7.705, 23.1], [3.783, 10.469, 24.867], [7.282, 7.9, 17.37], [1.992, 6.571, 19.432], [2.062, 10.312, 20.841], [0.203, 6.331, 21.249], [7.282, 1.339, 23.393], [3.783, 6.59, 23.39], [5.502, 10.187, 20.733], [9.203, 2.32, 15.009], [9.024, 1.024, 19.343], [4.94, 4.257, 17.128], [4.065, 6.139, 13.192], [8.279, 2.659, 11.72], [8.323, 5.187, 11.654], [7.325, 6.326, 21.277], [1.826, 1.784, 15.246], [9.037, 3.205, 16.626], [3.813, 2.632, 17.404], [2.05, 7.791, 16.395], [7.461, 6.612, 16.023], [9.325, 10.091, 16.534], [2.037, 1.028, 19.249], [5.338, 10.267, 16.64], [7.206, 3.755, 20.942], [0.042, 2.31, 17.441], [7.554, 2.199, 17.354]]}, "structure_after_r2SCAN": {"cell_angstrom": [10.5, 10.5, 30.0], "elements": "O Si Si O O O Si O O O O Si O Si Si O Si Si O O O Si Si O O O O O O O O O Si O O O Si Si O O O Si O O O O Si O Si O Si O O O O Si O O Si Si O O Si Si O O Si O Si O O O Hf O O Hf O O Hf O O O Hf Hf Hf O O Hf O O Hf O O Hf O O O Hf O O O O O O Hf Hf O O O O O O O O O O O Hf Hf O O O O O O Hf Hf O O Hf O O Hf Hf Hf O O O O Hf O Hf Hf Hf O O Te Cs O O O Cs Te O Te Te Cs O Cs O O O", "tags": "110111100111101011111011101101111001010000000011000001100111110010010000122122112221122122111222111111122111211212221221112122122211222221111221111111111111111111", "positions_angstrom": [[1.584, 2.559, 9.452], [1.811, 8.136, 9.207], [0.545, 3.571, 8.681], [0.609, 2.498, 11.972], [10.31, 4.384, 9.866], [8.4, 9.641, 10.303], [4.81, 2.5, 11.344], [4.433, 6.752, 5.094], [5.133, 9.379, 5.59], [4.161, 9.373, 12.255], [4.859, 5.5, 9.342], [9.545, 5.562, 10.655], [6.881, 7.322, 13.816], [8.955, 9.348, 6.731], [5.513, 10.188, 11.84], [5.259, 4.156, 5.15], [0.268, 7.878, 11.614], [8.445, 9.606, 11.923], [1.626, 8.525, 12.246], [5.078, 2.067, 9.792], [7.329, 5.042, 15.549], [8.358, 6.497, 7.984], [2.704, 9.532, 11.522], [5.818, 3.714, 11.793], [3.244, 2.91, 11.496], [4.256, 7.725, 7.532], [8.893, 6.527, 9.514], [0.169, 6.263, 11.606], [6.817, 6.023, 7.908], [5.644, 10.105, 10.235], [9.379, 8.334, 12.306], [9.293, 0.328, 12.556], [5.907, 0.798, 9.172], [9.848, 2.943, 7.707], [9.446, 10.3, 7.945], [5.204, 1.23, 12.281], [4.066, 5.213, 5.528], [1.864, 2.126, 11.006], [5.896, 3.523, 7.56], [5.955, 1.586, 5.635], [10.474, 4.151, 5.418], [6.244, 3.152, 6.015], [1.408, 8.662, 7.768], [2.59, 8.597, 5.527], [10.284, 9.016, 5.805], [8.441, 7.936, 7.305], [7.371, 3.859, 11.26], [9.793, 1.312, 10.275], [6.064, 0.06, 6.249], [7.864, 3.404, 5.828], [1.165, 8.214, 6.235], [2.559, 4.74, 5.081], [1.379, 4.453, 7.584], [7.464, 1.178, 9.012], [2.211, 0.564, 11.355], [1.242, 4.994, 6.032], [0.971, 6.608, 6.064], [2.485, 6.644, 9.108], [9.598, 1.81, 11.93], [8.851, 0.388, 9.345], [6.905, 9.666, 12.471], [7.16, 4.085, 9.67], [9.262, 3.897, 6.492], [3.867, 6.323, 8.321], [2.904, 9.031, 9.987], [5.434, 0.229, 7.748], [4.122, 8.143, 5.933], [0.43, 8.248, 10.039], [6.134, 4.733, 8.622], [9.126, 5.378, 7.134], [7.634, 10.082, 6.091], [3.843, 5.244, 7.127], [4.029, 2.364, 18.472], [5.884, 7.748, 22.149], [5.883, 10.472, 21.956], [0.628, 2.429, 18.546], [9.383, 7.748, 22.148], [7.635, 5.262, 23.911], [0.453, 7.499, 18.544], [5.888, 6.356, 18.338], [9.386, 10.471, 21.956], [0.633, 2.821, 23.961], [9.383, 3.969, 23.538], [9.353, 4.942, 19.824], [7.707, 2.327, 18.506], [4.132, 5.262, 23.911], [9.382, 2.497, 22.148], [4.28, 7.559, 18.584], [4.133, 8.07, 23.963], [7.633, 2.82, 23.966], [9.39, 10.211, 19.834], [0.863, 9.111, 19.706], [3.709, 8.292, 16.747], [9.385, 9.218, 23.539], [0.634, 8.07, 23.962], [0.634, 10.513, 23.913], [0.852, 7.949, 16.56], [2.383, 5.012, 19.795], [3.949, 9.127, 19.792], [5.915, 1.171, 18.363], [7.629, 9.109, 20.11], [5.926, 8.877, 18.324], [9.34, 8.809, 18.335], [0.632, 5.263, 23.911], [2.384, 3.968, 23.537], [7.621, 7.671, 18.595], [4.172, 6.361, 20.302], [4.131, 1.149, 20.275], [7.633, 10.511, 23.913], [2.333, 3.619, 18.269], [2.296, 9.583, 14.759], [9.385, 5.222, 21.953], [4.216, 3.864, 19.873], [2.384, 10.471, 21.956], [5.884, 5.222, 21.955], [5.884, 2.497, 22.15], [7.652, 1.11, 20.261], [5.884, 3.969, 23.538], [7.633, 6.633, 22.437], [5.99, 3.72, 17.853], [9.394, 3.584, 18.258], [9.344, 6.278, 18.293], [2.384, 2.496, 22.148], [0.641, 1.14, 20.288], [4.134, 2.821, 23.964], [4.133, 1.382, 22.439], [5.912, 4.999, 19.815], [7.634, 8.07, 23.965], [2.383, 5.222, 21.954], [2.384, 9.218, 23.538], [0.628, 3.867, 20.053], [4.364, 5.086, 15.698], [0.633, 6.632, 22.436], [5.884, 9.218, 23.539], [0.632, 1.382, 22.438], [2.383, 7.748, 22.146], [4.133, 10.512, 23.914], [7.582, 7.805, 16.475], [2.378, 6.572, 18.446], [2.386, 10.4, 19.911], [0.567, 6.361, 20.279], [7.633, 1.382, 22.439], [4.133, 6.633, 22.437], [5.9, 10.273, 19.823], [9.57, 2.446, 13.898], [9.384, 1.044, 18.374], [5.559, 3.748, 15.907], [4.514, 6.259, 12.93], [8.151, 2.544, 11.696], [8.341, 5.096, 11.658], [7.638, 6.356, 20.273], [2.363, 1.931, 14.513], [9.429, 3.268, 15.585], [4.27, 2.37, 16.455], [2.386, 7.906, 15.484], [8.071, 6.697, 15.06], [9.67, 10.168, 15.676], [2.379, 1.06, 18.272], [5.737, 10.182, 15.687], [7.553, 3.795, 19.95], [0.36, 2.32, 16.422], [7.995, 2.249, 16.328]]}, "run_times": ["melt and quench of 2 cells with the learned potential PET-MAD, 64 runs (162 atoms): 2,031 to 5,428 s each on 4 vCPUs (AMD EPYC, Intel Xeon).", "r²SCAN relaxation, 127 runs (162 atoms): 138 to 1,164 s each on 16 vCPUs (AMD EPYC, Intel Xeon).", "HSE06 single point, 4 runs (162 atoms): 661 to 1,314 s each on 16 vCPUs (AMD EPYC, Intel Xeon)."]}